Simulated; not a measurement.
{"formula": "Sr2La4As3N2", "space_group": "I4/mmm", "property": "plasma frequency and Fermi velocity", "method": {"name": "r²SCAN+rVV10", "program": "The DFT code and BoltzTraP2 26.3.1", "known_error": "In our tests on 28 metals, its plasma frequencies missed the measured ones by 13% in the median and were mostly too high, most of all in the magnets Fe and FeSn, at 1.7 and 2.6 times the measured."}, "notes": ["BoltzTraP2 interpolated the bands from 198 irreducible k-points. The sums over the Fermi surface are at 300 K, without spin–orbit coupling. The plasma frequency is Drude's, unscreened. All electrons are taken to have one mean free path λ, which isn't calculated. Correlations that make electrons heavier are left out."], "values": {"plasma_frequency_eV": 1.98, "rms_fermi_velocity_1e5_m_per_s": 4.08, "resistivity_times_mean_free_path_1e-16_ohm_m2": 54.1, "lowest_plasma_frequency_eV": 0.37, "highest_plasma_frequency_eV": 2.41, "resistivity_times_mean_free_path_along_best_axis_1e-16_ohm_m2": 36.6, "resistivity_times_mean_free_path_along_worst_axis_1e-16_ohm_m2": null}, "structure": {"cell": {"a": 4.864, "c": 24.868}, "sites": [["Sr", "4e", 0, 0, 0.2995], ["La", "8g", 0, 0.5, 0.0834], ["As", "2a", 0, 0, 0], ["As", "4e", 0, 0, 0.172], ["N", "4e", 0, 0, 0.4007]], "relaxed_in": "r²SCAN+rVV10", "starting_structure": "a calculated one from the Alexandria database"}, "ground_state": {"method": "r²SCAN+rVV10", "program": "dft", "energy_above_hull_meV_per_atom": 70, "magnetic_order": "none"}, "notes_on_the_results": {"notes": ["The plasma frequency is 2.41 eV in the ab plane and 0.37 along c, with a root mean square of 1.98. On their own k-mesh, these sums have 0.24 states per eV and atom at the Fermi level.", "The resistivity times λ is 36.6 × 10⁻¹⁶ Ω m² in the ab plane and 1200 along c, with a harmonic mean of 54.1. A product of over 999 isn't given as a value, since it is only rough, and the k-mesh's noise can make it far too low."]}, "run_times": {"this_property": ["r²SCAN+rVV10 single point with band energies, 5 runs (11 atoms, 144 k-points): from 9 s (bands at 35 k-points) to 39 s (bands at 320 k-points) on 16 vCPUs (AMD EPYC), summing to 2.0 min.", "BoltzTraP2, band interpolation and Boltzmann transport, 3 runs (11 atoms, 4 bands): from 2 s (35 irreducible k-points) to 3 s (198 irreducible k-points) on 4 vCPUs (AMD EPYC), summing to 7 s.", "Together these used 33 vCPU-minutes."]}}